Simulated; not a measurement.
{"formula": "Ag4InGa", "space_group": "C2/m", "property": "optical response and colour of a metal", "method": {"name": "r²SCAN", "program": "dft", "known_error": "In our tests on 21 metals, its reflectance near 633 nm missed the measured one by 4 percentage points in the median, but by 19 to 28 in copper, TiN and AuAl₂, and in an earlier test by 38 in VN."}, "notes": ["The spectrum is that of independent particles, without local fields or spin–orbit coupling. The free electrons' damping isn't calculated, but taken as 0.1 eV. The transitions between bands are smeared by 0.1 eV, and their lifetimes, which would smooth peaks and dips, are left out.", "A reflectance is a flat surface's at normal incidence, and the colour is that of its mirror reflection in daylight. They and ε are means over polarisations. The film is free-standing and has that mean ε, and the sunlight is AM1.5G. The sphere is far smaller than the wavelength, and a value for a range is a mean over photon energy.", "r²SCAN puts the filled d bands of Ag too high, so any transitions from them begin too low, in a true metal by some tenths of an eV.", "The lowest plasmon is taken as the first energy at which ε₁ rises through zero with an ε₂ under 2, or under 5 if that zero is sharp. The strongest peak of energy loss can lie far higher. Over 8 eV ε₁ often grazes zero, so the plasmon can be many eV wide, and another zero could have counted. Its energy hasn't been tested against measurement."], "structure": {"cell": {"a": 5.38, "b": 7.915, "c": 5.947, "beta": 118}, "sites": [["Ag", "8j", 0.0198, 0.3153, 0.2591], ["In", "2a", 0, 0, 0], ["Ga", "2c", 0, 0, 0.5]], "relaxed_in": "r²SCAN", "starting_structure": "a calculated one from the Alexandria database"}, "values": {"unscreened_plasma_energy_of_free_electrons_eV": 7.64, "least_unscreened_plasma_energy_over_polarisations_eV": 7.07, "polarisation_of_plasmon_and_onset": "in the direction in which the crystal conducts best", "lowest_plasmon_eV": 8.89, "interband_onset_eV": null, "reflectance_percent": {"450 nm": 71, "550 nm": 71, "633 nm": 70, "650 nm": 70}, "permittivity_at_633_nm": {"ε1": -13, "ε2": 14}, "interband_ε2": {"0.5 eV": 49, "0.75 eV": 40, "1 eV": 37, "1.25 eV": 18, "1.5 eV": 13, "2 eV": 13, "3 eV": 8.7, "5 eV": 3.3}, "plasmonic_quality_−ε1/ε2_at_633_nm": 0.97, "colour_CIELAB": {"L*": 87, "a*": -1, "b*": 0, "C*": 1}, "sunlight_absorbed_by_an_opaque_piece_percent": 22, "daylight_through_a_10_nm_film_percent": 27, "width_of_hyperbolic_range_eV": 0.0, "absorption_of_a_small_sphere_in_water_um2_per_um3": {"400 to 700 nm": 14, "700 to 1350 nm": 3.0}, "mean_interband_ε2_from_800_to_2500_nm": 30}, "ground_state": {"method": "r²SCAN", "program": "dft", "energy_above_hull_meV_per_atom": 72, "magnetic_order": "none"}, "notes_on_the_results": {"notes": ["The free electrons' plasma energy is 7.64 eV (8.3 at 16° from c, 7.5 along b and 7.1 at 12° from a). The plasmon is given for light polarised in the direction in which the crystal conducts best. With the transitions between bands, the lowest plasmon lies at 8.89 eV, where that polarisation's ε₁ rises through zero and ε₂, with the free electrons' part, is 1.6.", "For light polarised in the direction in which the crystal conducts best, the ε₂ of the transitions between bands is already over 1 at 0.3 eV, the lowest energy that is looked at, so no onset is given. A clear window, in which it stays under 1 just above the plasmon, is looked for only where the plasmon lies under 5 eV.", "At 633 nm, by axis, ε is −27 + 8.6i at 4° from c, −8.9 + 16i nearly perpendicular to the bc plane and −4.0 + 17i along b. Depending on the polarisation, the reflectance runs from 56 to 89%, a contrast of 34 points by the unrounded values.", "The absorption of a small sphere of it in water has no strong, clear peak between 0.5 and 5 eV, but rises to 135 μm² per μm³ by 5 eV. The sphere's plasmon needs ε₁ near −3.5 and a small ε₂."]}, "run_times": {"this_property": ["r²SCAN single point with independent-particle optics (6 atoms, 576 k-points, 87 bands, k·p interpolation between the k-points): 2.9 min on 4 vCPUs (Intel Xeon)."]}}